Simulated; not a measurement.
{"formula": "Co7Ga3", "space_group": "C2/m", "property": "plasma frequency and Fermi velocity", "method": {"name": "r²SCAN", "program": "The DFT code and BoltzTraP2 26.3.1", "known_error": "In our tests on 28 metals, its plasma frequencies missed the measured ones by 13% in the median and were mostly too high, most of all in the magnets Fe and FeSn, at 1.7 and 2.6 times the measured."}, "notes": ["BoltzTraP2 interpolated the bands from 13120 irreducible k-points. The sums over the Fermi surface are at 300 K, without spin–orbit coupling. The plasma frequency is Drude's, unscreened. All electrons are taken to have one mean free path λ, which isn't calculated. Correlations that make electrons heavier are left out.", "These are the figures of the magnetic order that is given, and can change much with that order.", "The remaining notes are on the crystal's structure and ground state.", "r²SCAN puts the magnetic metals Cr, Fe and Co too low in energy beside many of their compounds, so one that has been made can seem unstable, most of all where that element is among its competing phases.", "r²SCAN can give a metal moments that are too large, or that the real one lacks, and can choose the wrong order."], "values": {"plasma_frequency_eV": 5.4, "rms_fermi_velocity_1e5_m_per_s": 5.21, "resistivity_times_mean_free_path_1e-16_ohm_m2": 11.8, "lowest_plasma_frequency_eV": 4.98, "highest_plasma_frequency_eV": 5.77, "resistivity_times_mean_free_path_along_best_axis_1e-16_ohm_m2": 9.17, "resistivity_times_mean_free_path_along_worst_axis_1e-16_ohm_m2": 14.8, "spin_polarisation_of_current_percent": 86}, "structure": {"cell": {"a": 13.355, "b": 4.021, "c": 4.935, "beta": 119.31}, "sites": [["Co", "2a", 0, 0, 0], ["Co", "4i", 0.2001, 0, 0.5972], ["Co", "4i", 0.4024, 0, 0.1991], ["Co", "4i", 0.4003, 0, 0.6997], ["Ga", "2c", 0, 0, 0.5], ["Ga", "4i", 0.2014, 0, 0.1087]], "relaxed_in": "r²SCAN", "starting_structure": "a calculated one from the Open Quantum Materials Database"}, "ground_state": {"method": "r²SCAN", "program": "dft", "energy_above_hull_meV_per_atom": 4, "magnetic_order": "ferromagnetic"}, "notes_on_the_results": {"notes": ["The plasma frequency is 5.77 eV along b, 5.41 at 26° from the normal to the ab plane and 4.98 at 11° from [10−1], with a root mean square of 5.40.", "The resistivity times λ is 9.17 × 10⁻¹⁶ Ω m² along b, 13.0 at 14° from the normal to the ab plane and 14.8 at 14° from a, with a harmonic mean of 11.8.", "The mean plasma frequency is 5.20 eV for the majority spin and 1.45 eV for the minority spin, which add in squares. In these sums the two spins have 0.16 and 0.32 states per eV and atom, with root-mean-square velocities of 8.67 and 1.72 × 10⁵ m/s. With one relaxation time, the current's spin polarisation is 86%, in favour of the majority spin."]}, "run_times": {"this_property": ["r²SCAN single point with band energies, 46 runs (10 atoms, 800 k-points, spin-polarised): from 20 s to 48 s (both of those: bands at 468 k-points) on 16 vCPUs, summing to 27 min.", "BoltzTraP2, band interpolation and Boltzmann transport, 3 runs (10 atoms): from 36 s (15 bands, 216 irreducible k-points) to 47 s (16 bands, 1,403 irreducible k-points) on 4 vCPUs (Intel Xeon), summing to 2.1 min.", "BoltzTraP2, band interpolation and Boltzmann transport, 2 runs (10 atoms, 16 bands): 71 s (4,172 irreducible k-points) and 9.9 min (13,120 irreducible k-points) on 32 vCPUs.", "Together these used 13 vCPU-hours."]}}